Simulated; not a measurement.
{"property": "migration barrier of a dopant or an impurity", "host": "SiO2", "host_structure": "α-quartz", "guest": "Pd", "defect": "interstitial Pd", "charge": 1, "unpaired_electrons": 1, "choice_of_charge": "A rough first look in r²SCAN tried the charges +2, +1 and 0. This one was taken as the lowest of those over part of the gap. It needn't be the stable one at a given Fermi level.", "definition": "The highest point of the lowest path that was found on which the guest can travel without end in at least one direction, counted from the defect's lowest form (a form is a relaxed local minimum), at a fixed charge and spin. As for diffusion in equilibrium, the path needn't pass through that form, though a guest that starts there has to get out of it first. The guest may take a host atom's site while that atom stays beside it (within 3.3 Å for the lowest form, unless the path has a lower one, and about 4.7 Å on the way, or 0.3 Å more in the larger cell). It leaves out the energy to form the defect, and any trapping at others.", "method": "Plane-wave PAW DFT in our DFT code, on the host's r²SCAN lattice, with the supercell fixed and all atoms free. Forms were relaxed from many starts and joined by climbing-image elastic bands, in r²SCAN at 420 eV, in 72 sites with one mean-value k-point. The search then went on from its low forms and hops in 243 sites with the Γ point. In all it took 113 relaxations and 63 bands in r²SCAN. r²SCAN's barrier is from single points on the deciding structures, at 520 eV with one mean-value k-point. HSE06's adds to each of those the change from r²SCAN to HSE06 in the 72-site cell, where both relaxed the forms and the bands. HSE06 had no search of its own. The number of unpaired electrons was held, and a path on which it changes could be lower. A charged cell has a uniform background, and no correction, which would nearly cancel in a barrier. There is no zero-point, thermal, spin–orbit or added dispersion term.", "known_errors": "Against measured barriers of interstitials, r²SCAN missed 13 in covalent semiconductors, mostly silicon, by 0.11 eV on average (at worst 0.75 too low); 5 of H, Li and He in TiO₂, SnO₂ and In₂O₃ by 0.42 eV on average (at worst 1.15 too low); and 10 loosely measured ones, most in nitrides, by 0.43 eV on average (at worst 1.15 too low). HSE06 did about as well. None was of a halogen or in HfO₂, ZrO₂ or Al₂O₃, and a measured barrier can include trapping or be along a harder direction. The search can miss a lower form or path. A second one, with other random starts and twice the effort, moved 3 of 97 barriers by over 0.1 eV. VASP, on the same structures, came within 0.02 eV of 18 r²SCAN barriers of closed-shell defects in hosts with a gap, on average, and 0.11 at worst.", "migration_barrier_eV": {"r2SCAN": 0.4, "HSE06": 0.39}, "r2SCAN_barrier_is_for_travel": "along [0 0 1]", "directions": {"about": "These are r²SCAN's as relaxed, and those by extent count from form A. Directions and planes are in the conventional cell, and stand for their equivalents, which together may span more dimensions than one path does. All but the lowest had a lighter search, and so are upper bounds.", "r2SCAN_barriers_by_extent_of_travel_eV": {"along [0 0 1]": 0.4, "in all three dimensions": 1.19}}, "path": {"about": "Structures and energies here are r²SCAN's as relaxed, before the final single points, and energies count from form A. A letter stands for all of a form's copies by symmetry, and a hop may be taken either way. Up to five of the lowest forms are listed, with those on the path. Other atoms than those named may lie well off their sites.", "forms": {"A": {"r2SCAN_energy_eV": 0.0, "is": "Pd between the sites. Nearest to the guest are 2 O at 2.12 Å and 2 O at 2.51 to 2.52 Å."}, "B": {"r2SCAN_energy_eV": 0.26, "is": "Pd between the sites. Nearest to the guest are 2 O at 2.09 to 2.15 Å and 2 O at 2.40 to 2.57 Å."}, "C": {"r2SCAN_energy_eV": 0.53, "is": "Pd between the sites. Nearest to the guest are 4 O at 2.26 to 2.30 Å, 2 O at 2.59 to 2.60 Å and 2 Si at 2.65 Å."}, "D": {"r2SCAN_energy_eV": 0.66, "is": "Pd between the sites. Nearest to the guest are 2 O at 2.09 Å and 2 Si at 2.57 Å."}}, "hops": [{"hop": 1, "between": ["B", "A"], "largest_moves": "Pd by 1.0 Å", "r2SCAN_energies_along_it_eV": [0.26, 0.29, 0.4, 0.08, 0.0], "is_the_highest": true, "its_moments_or_occupations_change_on_the_way": true}, {"hop": 2, "between": ["B", "A"], "largest_moves": "Pd by 1.3 Å", "r2SCAN_energies_along_it_eV": [0.26, 0.28, 0.35, 0.07, 0.0]}], "a_sequence_of_hops_that_repeats": [1, 2], "at_the_highest_saddle": "Nearest to the guest are 3 O at 2.16 to 2.18 Å and 1 O at 2.58 Å."}, "r2SCAN_as_relaxed_by_sites_in_the_supercell_eV": {"72": 0.39, "243": 0.4, "72, for the larger cell's form and saddle": 0.39}, "structures": {"about": "The cells are the host's r²SCAN ones. The atoms are those within 4.5 Å of the guest, in Å from it, as r²SCAN relaxed them. The saddle needn't lie beside the lowest form.", "space_group": "P3_221 (154)", "conventional_cell_ang": [[4.921, 0.0, 0.0], [-2.46, 4.262, 0.0], [0.0, 0.0, 5.416]], "supercell_ang": [[-7.381, 12.785, 0.0], [-7.381, -12.785, 0.0], [0.0, 8.523, 16.249]], "lowest_form": ["Pd 0.00 0.00 0.00", "O 1.87 -0.96 0.27", "O -1.76 1.14 -0.27", "O 0.55 -1.44 -1.98", "O -1.54 -0.24 1.98", "O 1.67 1.36 1.55", "O 0.34 2.13 -1.56", "Si 1.64 -2.08 -0.93", "Si -2.62 0.38 0.93", "Si 2.72 0.30 0.93", "Si -1.11 2.51 -0.94", "O -0.86 -2.72 1.49", "O -1.94 -2.10 -1.50", "Si -0.98 -1.62 2.67", "Si -0.92 -1.65 -2.68", "O 1.04 -3.39 -0.25", "O -3.46 -0.79 0.24", "O 0.48 -1.34 3.30", "O -1.41 -0.25 -3.31", "O 3.56 0.94 -0.26", "O -0.97 3.56 0.26", "Si 1.53 2.54 2.68", "Si 1.43 2.61 -2.69", "Si 0.05 -3.93 0.92", "Si -3.44 -1.92 -0.92", "O 3.04 -2.33 -1.65", "O -3.54 1.47 1.64", "O 3.63 -0.27 2.11", "O -2.06 3.01 -2.12", "O 0.49 2.06 3.81", "O 1.53 1.46 -3.82", "O 1.01 3.89 1.97", "O 2.86 2.82 -1.98"], "highest_saddle": ["Pd 0.00 0.00 0.00", "O -0.38 -2.05 0.53", "O 1.05 1.31 -1.37", "O -0.14 1.99 0.89", "O -2.30 -0.84 -0.82", "Si 0.96 2.52 -0.24", "Si 1.93 0.08 -2.07", "Si -1.83 -2.27 -0.21", "O 0.90 -1.03 -2.65", "Si 0.81 -2.39 1.63", "O 2.82 -0.57 -0.90", "O -2.04 0.66 2.19", "O 0.87 -1.17 2.69", "Si -1.64 2.10 1.59", "O 2.20 -2.51 0.83", "O 2.69 0.63 2.15", "O 2.38 2.68 0.48", "O -2.64 2.54 0.42", "Si -3.11 -0.06 -2.00", "O -2.06 0.58 -3.05", "Si 1.81 -0.02 3.35", "Si 3.28 -1.99 -0.26", "O -1.67 -3.29 -1.42", "O 0.42 3.85 -0.93", "O -2.81 -2.77 0.94", "Si 3.33 2.02 1.63", "O 0.87 1.12 4.00", "O -1.50 3.09 -2.60", "O 2.82 0.66 -3.25", "O -4.00 1.10 -1.33", "O 0.43 -3.77 2.33", "Si 0.84 -2.19 -3.79", "O -1.57 3.17 2.78", "Si -3.01 0.02 3.35"]}, "warnings_in_any_run_including_those_set_aside": {"cutoff_below_recommended": "The cutoff of 420 eV is below the recommended 500 eV.", "changed_orbitals": "An atom's p, d or f electrons moved to other orbitals or atoms between two SCF runs.", "lost_moment": "An atom or the cell lost its initial magnetic moment.", "changed_spin": "The magnetic moment of an atom or the cell changed by 0.0 Bohr magnetons between two SCF runs.", "neb_electronic_states": "The barrier may be based on energies from two different electronic states.", "neb_end_point": "The first end point is at least 0.270 eV higher than another geometry on the same side of the energy maximum, so the barrier from this end point is underestimated."}, "run_times": ["a first look at one charge, with several r²SCAN relaxations side by side, in our DFT code (73 atoms): 262 s on 16 vCPUs (AMD EPYC).", "a stretch of the search, which is many r²SCAN relaxations and elastic bands, in our DFT code, 3 runs (73 to 244 atoms): 3,569 to 6,421 s each on 16 vCPUs (AMD EPYC).", "r²SCAN single point, in our DFT code, 2 runs (73 atoms): 14 to 15 s each on 16 vCPUs (AMD EPYC).", "r²SCAN single point, at the higher cutoff and on the finer mesh, in our DFT code, 4 runs (244 atoms): 91 to 125 s each on 16 vCPUs (AMD EPYC).", "relaxations in r²SCAN and then in HSE06, in our DFT code (73 atoms): 122 s on 16 vCPUs (AMD EPYC).", "elastic bands in r²SCAN and then in HSE06, with their ends' relaxations, in our DFT code, 3 runs (73 atoms): 521 to 731 s each on 16 vCPUs (AMD EPYC).", "HSE06 single point, in our DFT code (73 atoms): 74 s on 16 vCPUs (AMD EPYC)."]}